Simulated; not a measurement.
{"formula": "Mg2InGa5", "space_group": "Pbam", "property": "relaxed structure and formation energy", "method": {"name": "r²SCAN", "program": "dft", "known_error": "On alloys and other crystals with few anions or none in our tests, it missed measured formation enthalpies by 0.05 eV per atom and volumes by 1.5% on average. Its competing phases and elements may have used any of our builds. Put on one zero, their energies agreed within 0.13 meV per atom in nine of ten, but about one magnetic run in fifty ended in another state."}, "notes": ["A learned potential took the relaxation's first steps, and DFT finished it. No distortion of lower symmetry was looked for, except any that an order of spins or orbitals brings, so the crystal may be unstable against one.", "The hull is built from a list of measured and predicted phases of these elements, in the same method. Most of those were relaxed by a learned potential and then loosely by DFT, which in a few left the potential's cell as it was.", "The states at the Fermi level are averaged over about 0.1 eV.", "A label such as Ga1 counts that element's sites, in the structure's order.", "The formation energy is relative to hcp Mg, tetragonal In and α-Ga.", "Our list of phases has no other structure of this formula, so none was compared."], "values": {"formation_energy_eV_per_atom": -0.028, "energy_above_hull_meV_per_atom": 92, "cohesive_energy_eV_per_atom": 2.53, "band_gap_eV": 0.0, "states_at_fermi_level_per_eV_per_atom": 0.32, "unenhanced_sommerfeld_coefficient_mJ_per_K2_per_mol_of_atoms": 0.76, "density_g_per_cm3": 5.61, "volume_Å3_per_atom": 18.94, "magnetic_order": "none", "dimensions_of_bonding": 3, "is_polar": false, "nearest_neighbours_Å": {"Mg–Ga": 2.87, "Ga–Ga": 2.9, "In–Ga": 3.01}, "neighbours": {"Mg": "10 Ga at 2.87 to 3.09 Å and 2 In at 3.07 Å [cuboctahedron]", "In": "8 Ga at 3.01 Å and 4 Mg at 3.07 Å [cuboctahedron]", "Ga1": "6 Ga (2 at 2.90 and 4 at 3.01 Å), 4 Mg at 2.99 Å and 2 In at 3.01 Å [cuboctahedron]", "Ga2": "4 Mg at 2.87 to 3.09 Å, 6 Ga (2 at 2.91, 2 at 3.01 and 2 at 3.06 Å) and 2 In at 3.01 Å [cuboctahedron]", "Ga3": "7 Ga at 2.90 to 3.06 Å, 4 Mg (2 at 2.95 and 2 at 3.00 Å) and 1 In at 3.01 Å [cuboctahedron]"}, "lowest_mixture_of_other_formulas": [{"formula": "Mg2Ga5", "space_group": "I4/mmm", "share_of_atoms": 0.875, "formation_energy_eV_per_atom": -0.137, "structure_is_from": "the Materials Project"}, {"formula": "In", "share_of_atoms": 0.125}], "energy_above_that_mixture_meV_per_atom": 92}, "structure": {"cell": {"a": 6.011, "b": 11.816, "c": 4.267}, "sites": [["Mg", "4g", 0.2359, 0.3702, 0], ["In", "2b", 0, 0, 0.5], ["Ga", "2d", 0, 0.5, 0.5], ["Ga", "4g", 0.2504, 0.6273, 0], ["Ga", "4h", 0.015, 0.7453, 0.5]], "relaxed_in": "r²SCAN", "before_relaxation": {"source": "a calculated one from the Alexandria database", "space_group": "Pbam", "cell": {"a": 6.237, "b": 11.667, "c": 4.365}, "sites": [["Mg", "4g", 0.2345, 0.3707, 0], ["In", "2b", 0, 0, 0.5], ["Ga", "2d", 0, 0.5, 0.5], ["Ga", "4g", 0.248, 0.6251, 0], ["Ga", "4h", 0.0177, 0.7449, 0.5]]}}, "notes_on_the_results": {"notes": ["No moments survive from a start with parallel spins."]}, "run_times": {"relaxation_and_ground_state": ["The learned potential PET-MAD, first guess at the structure, which DFT may not use (16 atoms): 13 s on 4 vCPUs (AMD EPYC).", "r²SCAN single point, 2 runs (16 atoms): 16 s (36 k-points, spin-polarised) and 17 s (126 k-points, light settings) on 4 vCPUs (AMD EPYC).", "r²SCAN single point, 2 runs (16 atoms): 10 s (126 k-points, spin-polarised, light settings) and 12 s (288 k-points) on 16 vCPUs (AMD EPYC).", "r²SCAN relaxation, 2 runs (16 atoms): 16 s (120 k-points, 5 steps) and 21 s (288 k-points, 6 steps) on 16 vCPUs (AMD EPYC).", "r²SCAN single point with band energies (16 atoms, 140 k-points, bands at 156 k-points): 17 s on 16 vCPUs (AMD EPYC).", "Together these used 23 vCPU-minutes."]}}